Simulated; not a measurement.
{"formula": "Sm4GaSbS9", "space_group": "Aea2", "property": "the gap and the moments in a hybrid functional", "method": {"name": "a hybrid functional, starting from the crystal as relaxed in r²SCAN", "program": "dft", "settings": {"hybrid": "r2SCAN0"}, "run_in": "r²SCAN0", "as_run": ["The DFT code calculated the crystal as relaxed in r²SCAN, with no atom moved, in r²SCAN0, which has 25% exact exchange at every range, with the rest of exchange and correlation from r²SCAN."], "in_general": "Bands and any moments are made self-consistent in the hybrid from the ground state's magnetic order, with atoms held and without spin–orbit coupling. The less a crystal screens, the more exact exchange it needs. In our tests against 125 nonmagnetic solids' measured gaps, HSE06 was mostly nearer where PBE0 gave under 5 eV, which averaged 0.5 too wide. PBE0 was nearer above. Beyond 6.5 eV both fell short. The DFT code gives the levels and the moments, and our own scripts find the band edges among them.", "caveats": ["The 4f electrons of Sm are held in the core, so these bands lack their levels, some of which may really lie inside a gap.", "Our PAW files hold the 4f electrons of Sm in the core, as those of a trivalent ion, so its 4f moments and levels are left out unless a method treats that shell by name."]}, "notes": ["The DFT code calculated the crystal as relaxed in r²SCAN, with no atom moved, in r²SCAN0, which has 25% exact exchange at every range, with the rest of exchange and correlation from r²SCAN.", "The 4f electrons of Sm are held in the core, so these bands lack their levels, some of which may really lie inside a gap."], "structure": {"cell": {"a": 13.695, "b": 14.084, "c": 14.335}, "sites": [["Sm", "8b", 0.1, 0.1726, 0], ["Sm", "8b", 0.1042, 0.1105, 0.45], ["Sm", "8b", 0.1836, 0.1663, 0.7178], ["Sm", "8b", 0.1864, 0.391, 0.4904], ["Ga", "8b", 0.0917, 0.3956, 0.2271], ["Sb", "8b", 0.1137, 0.4218, 0.7636], ["S", "4a", 0, 0, 0.0067], ["S", "4a", 0, 0, 0.6375], ["S", "8b", 0.0081, 0.1922, 0.8203], ["S", "8b", 0.0692, 0.2533, 0.5752], ["S", "8b", 0.0806, 0.0927, 0.2533], ["S", "8b", 0.1001, 0.4094, 0.9342], ["S", "8b", 0.1883, 0.303, 0.1328], ["S", "8b", 0.1986, 0.4863, 0.3133], ["S", "8b", 0.2454, 0.2332, 0.3853], ["S", "8b", 0.2473, 0.0581, 0.0702]], "relaxed_in": "r²SCAN", "starting_structure": "a measured one from the Crystallography Open Database"}, "values": {"band_gap_by_r²SCAN0_in_eV": 4.02}, "notes_on_the_results": {"notes": ["Band gap (r²SCAN0): 4.02 eV, indirect, from a point near k = (0.33, 0, 0) to Γ. At their nearest, the two edges' k-points lie 0.15 Å⁻¹ apart. The least direct gap is 4.04 eV, at a point near k = (0.33, 0, 0). r²SCAN's own gap is 2.57 eV, from a point near k = (0.33, 0, 0) to the zone-boundary point k = (0, 0, 1), and its least direct gap is 2.61 eV. Here k is in the reciprocal axes of the conventional cell."]}, "run_times": {"this_calculation": ["r²SCAN0 single point with band energies (60 atoms, 4 k-points, bands at 4 k-points): 21 min on 32 vCPUs (Intel Xeon)."]}}